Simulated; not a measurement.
{"formula": "CrRh9Pt2", "space_group": "P4/mmm", "property": "magnetic moments under pressure", "method": {"name": "r²SCAN, from cells of slightly less and more volume with the shape and atoms relaxed, at 0 K", "program": "dft", "known_error": "In our tests of r²SCAN on three strongly magnetic metals, the net moment's fall with pressure was within 12% of the measured one in two of them, but three times too small in YFe₂, and in 29 crystals whose d ln m/d ln V was 1 or more, another meta-GGA found no magnetic order in half, and typically differed by a factor of two in the rest."}, "notes": ["The values leave out spin–orbit coupling.", "The remaining notes are on the crystal's structure and ground state.", "r²SCAN puts the magnetic metals Cr, Fe and Co too low in energy beside many of their compounds, so one that has been made can seem unstable, most of all where that element is among its competing phases.", "r²SCAN can give a metal moments that are too large, or that the real one lacks, and can choose the wrong order."], "caution": "The crystal's structure or ground state is in some doubt; see the notes after the results.", "structure": {"cell": {"a": 3.813, "c": 11.484}, "sites": [["Cr", "1a", 0, 0, 0], ["Rh", "1c", 0.5, 0.5, 0], ["Rh", "2e", 0, 0.5, 0.5], ["Rh", "2h", 0.5, 0.5, 0.3303], ["Rh", "4i", 0, 0.5, 0.1619], ["Pt", "2g", 0, 0, 0.3343]], "relaxed_in": "r²SCAN", "starting_structure": "a calculated one from the Alexandria database"}, "values": {"log_moment_slope_with_log_volume": null, "hydrostatic_bulk_modulus_GPa": null}, "ground_state": {"method": "r²SCAN", "program": "dft", "energy_above_hull_meV_per_atom": 34, "magnetic_order": "ferromagnetic", "kind_of_order_is_decided_in_this_method": false}, "notes_on_the_results": {"notes": ["The moments end in another state, even with no strain, so the numbers that follow may be far off, and don't count as results. With 2% less and more volume (steps of 0.02 in ln V), and the shape and atoms relaxed, in the same magnetic order, the pressure changes by +5.48 and −4.90 GPa, which is a bulk modulus of 259 GPa. Each 1% of volume changes a by 0.33% and c by 0.34%. The integral of the spin density's size, which is 0.46 μB per atom, changes by −8.48% when squeezed and by +11.31% when stretched, so d ln m/d ln V is 4.95. The net moment changes by +0.241 and −0.369 μB per formula unit.", "The remaining notes are on the crystal's structure and ground state.", "The magnetic order is undecided, since the lowest states are too close to rank with confidence."]}, "run_times": {"this_property": ["r²SCAN relaxation in a fixed cell, 5 runs (12 atoms, 486 k-points, spin-polarised): from 16 s (2 steps) to 64 s (3 steps) on 16 vCPUs, summing to 3.3 min."]}}